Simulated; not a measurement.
{"formula": "CeFe4P12", "space_group": "Im-3", "property": "the paramagnet's gap, local moments and mass enhancement, from its d electrons' repulsion", "method": {"name": "DFT+DMFT, starting from the crystal as relaxed in r²SCAN", "program": "w2dynamics 1.1.5; Quantum ESPRESSO 7.5; TRIQS 4.0.2", "settings": {"double_counting": "fixed", "kelvin": 600, "anion_u": true}, "run_in": "r²SCAN+DMFT at 600 K with a fixed double counting and no 4f levels on tetravalent Ce", "by_quantity": ["band gap, Sommerfeld coefficient: r²SCAN+DMFT at 600 K with a fixed double counting and no 4f levels on tetravalent Ce, paramagnetic"], "in_general": "Dynamical mean-field theory solves open d shells' density–density repulsion by quantum Monte Carlo, without magnetic order, spin–orbit coupling or correlations between atoms. It starts from DFT, with a fixed U lowering anions' p levels. U is from linear response (±0.5 eV), and J 70% of the atom's. Gaps are mostly within 1 eV of measurement (Fe₂O₃'s is nearly doubled), γ within about threefold. Some Mott insulators stay metallic. Its bands are r²SCAN's, or PBEsol's if that loop fails, lets a d count run away or loses a high spin. In our tests its gaps on r²SCAN's and PBEsol's bands differed by up to about 0.8 eV, either way. On r²SCAN's its γ was lower in 9 of 10 metals, typically by 15%, and so further below measurement in 8. On r²SCAN's bands over a third of the high-spin oxides of Mn, Fe and Co didn't settle, and so got no values. On PBEsol's, the fluoride MnF₂'s gap is 2 to 4 eV too narrow. Quantum ESPRESSO gives the bands and U. TRIQS gives the orbitals and lattice sums, and w2dynamics the Monte Carlo, which TRIQS repeats. Our own scripts run the loop, fit the self-energy, and derive gaps, masses and γ.", "caveats": ["Peaks that lie over 1 eV away are rough, and may merge.", "A broad band may give none, though it holds many states. A lasting moment is the square root of the spin's correlation over an imaginary time of ħ/2kT.", "Hund's coupling, the double counting and the use of a U on anions were chosen here to suit measured gaps, masses and heat capacities, perhaps including this crystal's."]}, "caution": "Some of these results are doubtful; see the notes after them.", "values": {"paramagnet's_state_by_DMFT_(insulator_semimetal_bad_metal_damped_metal_or_Fermi_liquid)": "Fermi liquid", "paramagnet's_gap_by_DMFT_in_eV": 0, "magnetic_ions'_share_of_the_states_at_the_poorer_edge_of_the_gap_by_DMFT_taken_as_0_if_there_is_no_gap_or_a_wide_band_sets_it_in_%": 0, "mass_enhancement_by_DMFT": 1.1, "electronic_heat_capacity_coefficient_γ_by_DMFT_per_formula_unit_in_mJ/(mol_K²)": 1.2, "paramagnet's_largest_lasting_local_moment_along_one_axis_by_DMFT_in_μB": 0, "largest_instantaneous_local_moment_along_one_axis_by_DMFT_in_μB": 1.53}, "structure": {"cell": {"a": 7.761}, "sites": [["Ce", "2a", 0, 0, 0], ["Fe", "8c", 0.25, 0.25, 0.25], ["P", "24g", 0, 0.151, 0.3513]], "relaxed_in": "r²SCAN", "starting_structure": "a calculated one from the Materials Project"}, "notes_on_the_results": {"notes": ["DFT+DMFT of the paramagnet at 600 K, by w2dynamics and TRIQS on Quantum ESPRESSO's r²SCAN bands without spin (with a GGA's pseudopotentials). The p levels are lowered by a fixed U, from linear response in other compounds: 2 eV on P. The d shells have U from linear response in PBEsol and J at 70% of the free atom's: 7.2 and 0.82 eV for Fe. Ce is taken as tetravalent, as its moment in the ground state suggests, and Hf's pseudopotential, which has no 4f levels, stands in for it. Hf is a smaller ion, whose empty d bands may lie too low. The double counting is fixed at the bands' own d counts, which holds the shells near those, in place of the density's feedback.", "The paramagnet has no gap. Within a few kT of the Fermi level it has 0.07 states per eV per atom, against 0.06 in the bands. Its quasiparticles are 1.07 times as heavy as band electrons. Without that mass, but shifted by the self-energy and interpolated onto a finer mesh, their bands would have 0.03 states per eV per atom over about 0.1 eV at the Fermi level, or 0.5 per formula unit. With the mass, that gives a γ of 1.2 mJ/(mol K²) per formula unit, or 0.1 per atom, to which phonons would add. Those shifted bands' states are 27% Fe d, and the mass is the mean over them of each orbital's own, which is 1 − Im Σ/ω at the first Matsubara frequency, with 1 for the rest. With neither the mass nor the shift, the same sum gives 0.4 states per eV per formula unit, and a γ of 0.9. The quasiparticles are long-lived, with no lasting moment of over 1.0 μB, so it is a Fermi liquid. Their scattering rate, as a half-width, is under 0.05 kT.", "These results leave out Ce's 4f electrons, and any moment of theirs. In an insulator their empty level may lie within the gap, and in a metal they raise the real mass and γ if the valence is intermediate. If mixing with those levels is what opens the ground state's gap, a metal here is false.", "Fe's d shell holds 7.24 electrons with its share of the bonds (7.21 in the bands), and that number fluctuates by ±0.87. Electrons in each orbital, lowest level first, with its mass enhancement: t₂g 1.73 (1.24) × 2; t₂g 1.46 (1.29); eg 1.16 (1.22) × 2.", "Fe's moment is 1.53 μB at any instant, as a root mean square along one axis, and 0.00 μB of that lasts rather than being screened. Independent electrons with these occupations would have 1.36 μB at any instant. Its d states peak at about −1.2 and +1.1 eV from the Fermi level. Peaks that lie over 1 eV away are rough, and may merge. A broad band may give none, though it holds many states. A lasting moment is the square root of the spin's correlation over an imaginary time of ħ/2kT. In a Fermi liquid it shrinks on cooling, and under about 0.15 μB it can't be told from zero."], "on_the_method": {"caveats": ["Ce is taken as tetravalent, as its moment in the ground state suggests, and Hf's pseudopotential, which has no 4f levels, stands in for it. Hf is a smaller ion, whose empty d bands may lie too low."]}}, "run_times": {"this_calculation": ["Quantum ESPRESSO, DFPT@PBEsol linear-response Hubbard U with its ground state (17 atoms, 1 perturbed atom, coarse k- and q-meshes): 64 s on 16 vCPUs (Intel Xeon)."]}}